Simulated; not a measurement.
{"formula": "La3GeSi", "space_group": "Pmmn", "property": "magnetic ground state among collinear orders", "method": {"name": "r²SCAN", "program": "dft", "known_error": "On metals with no moment on V to Ni or in an f shell in our tests, it told rightly whether a magnet has a net moment or is an antiferromagnet in 4 of 7, gave moments to 7 of 18 that have no magnetic order, and made weak magnets' moments several times too large. Its competing phases and elements may have used any of our builds. Put on one zero, their energies agreed within 0.13 meV per atom in nine of ten, but about one magnetic run in fifty ended in another state."}, "notes": ["The moments are spins alone, and a site's is that within a sphere whose radius is about 0.4 of its atom's shortest bond.", "A label such as La1 counts that element's sites, in the structure's order.", "The polarisation is averaged over about 0.1 eV."], "caution": "Some of these results are doubtful; see the notes after them.", "structure": {"origin_choice": 2, "cell": {"a": 4.59, "b": 9.253, "c": 6.714}, "sites": [["La", "2a", 0.25, 0.25, 0.2512], ["La", "4e", 0.25, 0.0463, 0.7555], ["Ge", "2b", 0.25, 0.75, 0.4369], ["Si", "2b", 0.25, 0.75, 0.0569]], "relaxed_in": "r²SCAN", "starting_structure": "a calculated one from the Alexandria database"}, "values": {"magnetic_order": "ferromagnetic", "kind_of_order_is_decided_in_this_method": false, "net_moment_μB_per_formula_unit": 0.93, "magnetisation_T": 0.076, "site_moments_μB": {"La1": 0.19, "La2": 0.1}, "spin_polarisation_at_fermi_level_percent": 32, "list_of_orders": [{"order": "parallel spins", "energy_meV_per_magnetic_atom": 0}, {"order": "no moments", "energy_meV_per_magnetic_atom": 6.4}]}, "ground_state": {"method": "r²SCAN", "program": "dft", "energy_above_hull_meV_per_atom": 89}, "notes_on_the_results": {"notes": ["By their coarse meshes of k-points, the list's energies can be several meV off.", "The magnetic order is undecided, since the lowest states are too close to rank with confidence. One of them has no moments, and the values are for another. DFT often gives a metal weak moments that the real one lacks, so this one's may not be real.", "No state is clearly lower than this one, of those found from nine collinear starts. The list's distances and energies, per La, are from rougher runs with fewer k-points, on the structure relaxed from parallel spins. With the two compared states relaxed and with the full k-points, the best other state lies 3.5 meV per La higher. One rougher run, whose opposed spins are slight within the atomic spheres, ended 0.4 meV per La below parallel spins, and isn't counted among the other states."]}}